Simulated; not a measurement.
{"property": "formation energy and charge levels of a defect in a 2D semiconductor or insulator", "host": "monolayer PtSe₂ (1T)", "formula": "PtSe2", "defect": "an adatom of Co", "symbol": "Co_ad", "series": ["Adatoms on monolayer PtSe₂, with what is put in changing", "Monolayers with Co as an adatom, with the host changing"], "method": "Plane-wave PAW DFT in our DFT code, on a free-standing monolayer that repeats only in its plane, with no symmetry and no vibrations. r²SCAN+rVV10 made 116 rough relaxations in a cell of 36 sites at one k-point, from different sites, remade bonds, random moves and net spins, and from the lowest neutral shapes among 120 relaxations in the learned potential PET-MAD and in another. r²SCAN+rVV10 relaxed the lowest few at each charge in the main cell of 75 sites at Γ, and HSE06, which has no dispersion here, relaxed the lowest few of those, and each charge's shape at the next. r²SCAN+rVV10 also tried HSE06's lowest. rev-vdW-DF2 relaxed only r²SCAN+rVV10's lowest, or failing that HSE06's. Each of these three functionals has its own lattice, which is held. Forces were brought under 0.025 eV/Å. The charges from −2 to +2 were tried. The screened hybrid is a single point on HSE06's structure. It is r²SCAN with a share of exact exchange that follows the sheet's calculated screening, from 6% at short range to 100% at long range. Spin–orbit coupling is only in the values that name it, which are single points with any moment along the normal. Each listed charge's lowest state in the main cell was tested by our DFT code's search for lower electronic states. A charged cell is corrected to a lone defect by our own form of the dielectric-slab correction (after Komsa and others, Phys. Rev. X 4, 031044), with r²SCAN+rVV10's static polarisabilities and the far atoms' potentials. The large cell has 192 sites. VASP 6.6.1 repeated r²SCAN+rVV10's structures as single points.", "lab_check_and_known_error": "This kind missed its lab check for levels, sites and ionisation energies, and passed it for the type of doping. The levels were measured by tunnelling in Mo and W dichalcogenides on substrates, while these sheets are free, and are themselves uncertain by 0.1 to 0.35 eV. With spin–orbit shifts added, HSE06's one-electron levels missed 21 measured depths by 0.30 eV on average (14% of the gap, against a mark of 10%), mostly by being shallower, and ordered 87% of clearly different pairs rightly. Its charge transition levels missed 12 by 0.29 eV (15%), the screened hybrid's by 0.27 (14%), and both ordered only 55% rightly. HSE06 had the measured type of doping in 24 of 26 cases, and the site, shape or spin in 10 of 14, some of them measured on thicker crystals, and two hosts' ionisation energies missed by 3% on average. Before doubtful measurements were set aside those were 25 of 29, 10 of 15 and, for three hosts, 6%. No formation energy was checked against a measurement. In r²SCAN+rVV10, and mostly in Mo and W dichalcogenides, a cell about twice as large moved formation energies and levels by 0.02 eV on average (under 1% of the mean energy or gap), though a shallow carrier's can move by 0.2. In that functional VASP repeated 49 formation energies to 0.02 eV on average (0.7% of their mean size), and 99 levels to under 0.01 eV (0.3% of the gap). In 59 cases from across this kind, a search with three times the starts found an HSE06 state that was over 0.1 eV lower (4% of a typical gap) at 10 of 195 charges, by up to 0.85 eV, though at none in a Mo or W dichalcogenide.", "definitions": "A defect counts as named while its guests stay near their sites and no other atom leaves its own by most of a bond. Other defects of the same atoms, such as swaps, weren't searched in full. Charge transition levels are thermodynamic, between the lowest shapes and spins found at each charge, and include the weakly screened energy of charging a sheet in vacuum. Of the band gaps, only the screened hybrid's and G₀W₀'s have that energy too, so a level just beyond another method's edge (a negative depth) can be inside a free sheet's gap. The screened hybrid's depths can be a few tenths of an eV too large, as its gap is mostly wider than G₀W₀'s and lacks spin–orbit coupling. A substrate or a dielectric would narrow the gap, and make donors and acceptors shallower. A carrier spreads over the cell if its mean weight on the outer half of the atoms is over 60% of that on all. A charge that is only such a carrier isn't counted, and a method that doesn't hold a charge has no value for its levels. A defect that is positive at mid-gap acts as a donor, and one that is negative as an acceptor, while a neutral one may still be a deep trap. There two charges are given where a level lies within 0.1 eV, and a neutral defect's spread carrier counts as given up. The screening length is 2π times the in-plane polarisability. One-electron levels are Kohn–Sham eigenvalues above that method's valence band, aligned by the far atoms with no charge correction. They're among the ten bands on either side of the last filled one, less those that spread over the cell. Without spin or spin–orbit coupling each holds two electrons. HSE06's solid reservoirs have r²SCAN+rVV10's cells, which are scaled to its own minimum unless they hold layers, chains or molecules. In a limit that is rich in one of the host's elements, the monolayer sets the other's, and no further compound is considered. A method in which the monolayer is unstable against its elements has no such limits. Heights count from the bent sheet, and nearest atoms are in Å from the defect's middle, with z along the normal. Moments are Hirshfeld's. A small v is a vacancy.", "notes": ["HSE06 suits metals poorly, so its formation energies that rest on metallic Pt are less sure, though the levels don't rest on that. In HSE06, r²SCAN+rVV10 and rev-vdW-DF2 that metal has a cohesion of about 4.9, 6.1 and 5.9 eV an atom.", "The functionals differ over magnetic metals, and HSE06 suits them least, so formation energies from metallic Co are less sure, though the levels don't rest on that. In HSE06, r²SCAN+rVV10 and rev-vdW-DF2 that metal has 2.0, 1.7 and 1.6 μB, and a cohesion of 3.2, 4.9 and 5.2 eV an atom.", "In HSE06 and r²SCAN+rVV10 neutral Co_ad is metastable, since the same atoms are lower as another defect, which is described at the end. No barrier between them was calculated, and no other neutral value is of that form.", "Co_ad(+2) is counted, in r²SCAN+rVV10 and the runs that start from it, with another shape. There: One Co lies 0.07 Å beyond the sheet's outer plane of atoms, in line with a site of Se on the sheet's far side along the normal, with 4 Se at 2.30 (×3) and 2.60 Å and 3 Pt at 2.58 Å. The sheet bends by 0.2 Å across the cell.", "Co_ad(0) is counted, in r²SCAN+rVV10 and the runs that start from it, with another shape. There: One Co lies 0.10 Å beyond the sheet's outer plane of atoms, in a hollow, with 4 Se at 2.27, 2.35, 2.50 and 2.65 Å and 3 Pt at 2.46, 2.63 and 2.84 Å. Of the host's atoms, these have drawn apart: Pt–Se from 2.51 to 3.53 Å. The sheet bends by 0.2 Å across the cell.", "Co_ad(-1) has opposed moments in HSE06, which favours them, so it may be a broken-symmetry stand-in for the true spin state. Its largest moment is 2.4 μB there, and 2.0 in r²SCAN+rVV10.", "Co_ad(-1) ended with other moments in rev-vdW-DF2 than it started with.", "In HSE06 the level to the charge -2 lies well inside the conduction band, and isn't listed."], "host_values": {"lattice_constants_Å": {"HSE06": [3.692], "r²SCAN+rVV10": [3.684], "rev-vdW-DF2": [3.719]}, "bonds_in_HSE06_Å": {"Pt–Se": [2.5]}, "band_gap_eV": {"HSE06": 1.98, "screened hybrid": 2.47, "r²SCAN+rVV10": 1.57, "rev-vdW-DF2": 1.3, "r²SCAN+rVV10 with spin–orbit coupling": 1.4, "G₀W₀ from r²SCAN, on HSE06's structure": 2.35}, "valence_band_from_the_vacuum_eV": {"HSE06": -6.13, "screened hybrid": -6.44, "r²SCAN+rVV10": -5.95, "rev-vdW-DF2": -5.86, "r²SCAN+rVV10 with spin–orbit coupling": -5.75}, "static_screening_length_in_r²SCAN+rVV10_Å": 45.9, "formation_energy_eV_per_formula_unit": {"HSE06": -1.55, "r²SCAN+rVV10": -1.06, "rev-vdW-DF2": -0.88}}, "formation_energy_when_neutral_eV": {"caution": "Some of these results are doubtful; see the notes after them.", "from hcp Co": {"HSE06": 1.58, "r²SCAN+rVV10": 2.28, "rev-vdW-DF2": 2.47, "r²SCAN+rVV10 in the large cell": 2.32, "r²SCAN+rVV10 in VASP": 2.32}, "notes_on_the_results": {"caution": ["At the charge 0, r²SCAN+rVV10 has another shape or spin than HSE06, and rev-vdW-DF2 starts from that. At the charge 0 the same atoms were 0.5 eV lower as another defect, in HSE06, which isn't counted."]}}, "energy_released_as_the_free_neutral_atom_joins_the_sheet_eV": {"HSE06": 1.66, "r²SCAN+rVV10": 2.62, "rev-vdW-DF2": 2.69, "r²SCAN+rVV10 in the large cell": 2.58}, "charge_with_the_Fermi_level_at_mid_gap": {"HSE06": "+1 or 0", "screened hybrid": "+1 or 0", "r²SCAN+rVV10": "+1 or 0", "rev-vdW-DF2": "0"}, "charges_stable_within_the_gap": {"HSE06": [1, 0, -1], "screened hybrid": [1, 0, -1]}, "charge_transition_levels": [{"transition": "(+2/+1)", "caution": "Some of these results are doubtful; see the notes after them.", "from_the_vacuum_eV": {"HSE06": -6.55, "screened hybrid": -6.61, "r²SCAN+rVV10": -6.46, "rev-vdW-DF2": -6.31, "r²SCAN+rVV10 with spin–orbit coupling": -6.47, "r²SCAN+rVV10 in the large cell": -6.46}, "above_the_valence_band_eV": {"HSE06": -0.41, "screened hybrid": -0.17, "r²SCAN+rVV10": -0.5, "rev-vdW-DF2": -0.44, "r²SCAN+rVV10 with spin–orbit coupling": -0.72, "r²SCAN+rVV10 in the large cell": -0.51}, "below_the_conduction_band_eV": {"HSE06": 2.39, "screened hybrid": 2.64, "r²SCAN+rVV10": 2.08, "rev-vdW-DF2": 1.75, "r²SCAN+rVV10 with spin–orbit coupling": 2.12, "r²SCAN+rVV10 in the large cell": 2.08}, "notes_on_the_results": {"caution": ["At the charge +2, r²SCAN+rVV10 has another shape or spin than HSE06, and rev-vdW-DF2 starts from that."]}}, {"transition": "(+1/0)", "caution": "Some of these results are doubtful; see the notes after them.", "from_the_vacuum_eV": {"HSE06": -5.1, "screened hybrid": -5.23, "r²SCAN+rVV10": -5.26, "rev-vdW-DF2": -5.44, "r²SCAN+rVV10 with spin–orbit coupling": -5.24, "r²SCAN+rVV10 in the large cell": -5.22}, "above_the_valence_band_eV": {"HSE06": 1.03, "screened hybrid": 1.22, "r²SCAN+rVV10": 0.69, "rev-vdW-DF2": 0.42, "r²SCAN+rVV10 with spin–orbit coupling": 0.51, "r²SCAN+rVV10 in the large cell": 0.73}, "below_the_conduction_band_eV": {"HSE06": 0.95, "screened hybrid": 1.26, "r²SCAN+rVV10": 0.88, "rev-vdW-DF2": 0.88, "r²SCAN+rVV10 with spin–orbit coupling": 0.89, "r²SCAN+rVV10 in the large cell": 0.85}, "notes_on_the_results": {"caution": ["At the charge 0, r²SCAN+rVV10 has another shape or spin than HSE06, and rev-vdW-DF2 starts from that. At the charge 0 the same atoms were 0.5 eV lower as another defect, in HSE06, which isn't counted."]}}, {"transition": "(0/-1)", "caution": "Some of these results are doubtful; see the notes after them.", "from_the_vacuum_eV": {"HSE06": -4.33, "screened hybrid": -4.38, "r²SCAN+rVV10": -4.38, "rev-vdW-DF2": -4.62, "r²SCAN+rVV10 with spin–orbit coupling": -4.37, "r²SCAN+rVV10 in the large cell": -4.38}, "above_the_valence_band_eV": {"HSE06": 1.8, "screened hybrid": 2.07, "r²SCAN+rVV10": 1.57, "rev-vdW-DF2": 1.24, "r²SCAN+rVV10 with spin–orbit coupling": 1.38, "r²SCAN+rVV10 in the large cell": 1.57}, "below_the_conduction_band_eV": {"HSE06": 0.18, "screened hybrid": 0.41, "r²SCAN+rVV10": 0.01, "rev-vdW-DF2": 0.07, "r²SCAN+rVV10 with spin–orbit coupling": 0.02, "r²SCAN+rVV10 in the large cell": 0.0}, "notes_on_the_results": {"caution": ["At the charge 0, r²SCAN+rVV10 has another shape or spin than HSE06, and rev-vdW-DF2 starts from that. At the charge 0 the same atoms were 0.5 eV lower as another defect, in HSE06, which isn't counted. At the charge -1 the same atoms were 0.2 eV lower as another defect, in r²SCAN+rVV10's rough search, which isn't counted."]}}], "agreement_of_the_methods": "HSE06, r²SCAN+rVV10 and rev-vdW-DF2 agree on the sign of the formation energy from the elements, and span 0.89 eV, or 36% of the largest. HSE06, screened hybrid, r²SCAN+rVV10 and rev-vdW-DF2 agree on its charge at mid-gap, though a level lies close to there. From the vacuum, the 4 functionals' (+2/+1) levels span 0.30 eV, or 15% of HSE06's gap. From the vacuum, the 4 functionals' (+1/0) levels span 0.34 eV, or 17% of HSE06's gap. From the vacuum, the 4 functionals' (0/-1) levels span 0.29 eV, or 15% of HSE06's gap.", "states": [{"charge": 2, "method": "HSE06", "net_spin_μB": 3, "structure": "One Co lies 1.27 Å beyond the sheet's outer plane of atoms, in line with a site of Pt along the normal, with 3 Se at 2.43 Å and 1 Pt at 2.66 Å.", "largest_moments_μB": ["Co 2.58", "Se 0.05", "Se 0.05", "Se 0.05"], "Bader_charges_e": ["Co +0.92"], "one_electron_levels_in_the_gap_eV": {"HSE06": ["1.43: up, empty, 49% on Se, 33% on Pt, 18% on Co", "1.81 (×2): up, empty, 61% on Se, 36% on Pt", "1.89 (×2): up, empty, 61% on Se, 38% on Pt", "1.39 (×2): down, empty, 50% on Co, 34% on Se, 17% on Pt", "1.46: down, empty, 40% on Se, 36% on Co, 24% on Pt", "1.72: down, empty, 46% on Co, 32% on Se, 22% on Pt", "1.86 (×2): down, empty, 60% on Se, 35% on Pt, 5% on Co"], "r²SCAN+rVV10 with spin–orbit coupling": ["0.62: empty", "0.73: empty", "0.85: empty", "0.95: empty", "1.07: empty", "1.12 (×2): empty", "1.15: empty", "1.19: empty", "1.24 (×2): empty", "1.27: empty", "1.33: empty"]}, "charge_correction_eV": 3.19, "nearest_atoms": ["Co 0.00 0.00 2.60", "Se 1.82 -1.05 1.37", "Se 0.00 2.10 1.37", "Se -1.82 -1.05 1.37", "Pt 0.00 0.00 -0.06"], "next_states_found": [{"higher_by_eV": {"HSE06": 0.15}, "net_spin_μB": 3, "structure": "One Co lies 0.17 Å beyond the sheet's outer plane of atoms, in line with a site of Se on the sheet's far side along the normal, with 4 Se at 2.33 (×3) and 2.67 Å and 3 Pt at 2.61 Å. The sheet bends by 0.2 Å across the cell."}]}, {"charge": 1, "method": "HSE06", "net_spin_μB": 2, "structure": "One Co lies 1.30 Å beyond the sheet's outer plane of atoms, in line with a site of Pt along the normal, with 3 Se at 2.46 Å and 1 Pt at 2.72 Å.", "largest_moments_μB": ["Co 1.94"], "Bader_charges_e": ["Co +0.61"], "one_electron_levels_in_the_gap_eV": {"HSE06": ["1.71: up, empty, 53% on Se, 36% on Pt, 11% on Co", "1.77: down, empty, 54% on Se, 38% on Pt, 8% on Co"], "r²SCAN+rVV10 with spin–orbit coupling": ["0.08: filled", "1.10: empty", "1.19 (×2): empty", "1.21: empty", "1.29: empty", "1.32: empty", "1.37: empty"]}, "charge_correction_eV": 0.82, "nearest_atoms": ["Co 0.00 0.00 2.59", "Se 0.00 2.10 1.31", "Se 1.82 -1.05 1.30", "Se -1.82 -1.05 1.31", "Pt 0.00 0.00 -0.13"], "next_states_found": [{"higher_by_eV": {"HSE06": 0.31}, "net_spin_μB": 2, "structure": "One Co lies 0.99 Å beyond the sheet's outer plane of atoms, in a hollow, with 3 Se at 2.34 and 2.51 (×2) Å and 1 Pt at 2.52 Å. Of the host's atoms, these have drawn apart: Pt–Se from 2.50 to 3.31 Å."}, {"higher_by_eV": {"HSE06": 0.31}, "net_spin_μB": 2, "structure": "One Co lies 0.18 Å beyond the sheet's outer plane of atoms, in a hollow, with 4 Se at 2.30, 2.38, 2.49 and 2.68 Å and 3 Pt at 2.50, 2.64 and 2.84 Å. Of the host's atoms, these have drawn apart: Pt–Se from 2.50 to 3.50 Å. The sheet bends by 0.2 Å across the cell. Its moments are opposed (a broken-symmetry state), so this isn't a true gap between multiplets."}]}, {"charge": 0, "method": "HSE06", "net_spin_μB": 3, "structure": "One Co lies 0.89 Å beyond the sheet's outer plane of atoms, with 3 Se at 2.35 and 2.55 (×2) Å and 1 Pt at 2.47 Å. Of the host's atoms, these have drawn apart: Pt–Se from 2.50 to 3.47 Å. The sheet bends by 0.2 Å across the cell.", "largest_moments_μB": ["Co 2.30", "Pt 0.25", "Se 0.16", "Se 0.06"], "Bader_charges_e": ["Co +0.69"], "one_electron_levels_in_the_gap_eV": {"HSE06": ["0.68: up, filled, 63% on Se, 33% on Pt", "1.85: up, empty, 54% on Se, 37% on Pt, 9% on Co", "0.42: down, filled, 47% on Se, 31% on Co, 21% on Pt", "1.80: down, empty, 52% on Se, 36% on Pt, 12% on Co"], "r²SCAN+rVV10 with spin–orbit coupling": ["0.06 (×2): filled", "0.35: filled", "0.72: filled", "1.09: empty", "1.16: empty", "1.21: empty", "1.36: empty"]}, "nearest_atoms": ["Co 0.00 0.00 2.23", "Se -2.00 -1.15 1.80", "Pt 0.47 0.27 -0.18", "Se 2.21 -0.82 1.27", "Se 0.39 2.33 1.27"], "next_states_found": [{"higher_by_eV": {"HSE06": 0.09}, "net_spin_μB": 3, "structure": "One Co lies 0.19 Å beyond the sheet's outer plane of atoms, in a hollow, with 4 Se at 2.30, 2.40, 2.59 and 2.72 Å and 3 Pt at 2.46, 2.68 and 2.95 Å. Of the host's atoms, these have drawn apart: Pt–Se from 2.50 to 3.64 Å. The sheet bends by 0.2 Å across the cell."}, {"higher_by_eV": {"HSE06": 0.09}, "net_spin_μB": 1, "structure": "One Co lies 1.04 Å beyond the sheet's outer plane of atoms, in line with a site of Pt along the normal, with 3 Se at 2.36 and 2.50 (×2) Å and 1 Pt at 2.58 Å. Of the host's atoms, these have drawn apart: Pt–Se from 2.50 to 3.23 Å. Its moments are opposed (a broken-symmetry state), so this isn't a true gap between multiplets."}]}, {"charge": -1, "method": "HSE06", "net_spin_μB": 2, "structure": "One Co lies 0.38 Å beyond the sheet's outer plane of atoms, in a hollow, with 4 Se at 2.30, 2.43, 2.45 and 2.89 Å and 3 Pt at 2.48, 2.77 and 3.12 Å. Of the host's atoms, these have drawn apart: Pt–Se from 2.50 to 2.96 Å and Pt–Se from 2.50 to 3.66 Å. The sheet bends by 0.2 Å across the cell.", "largest_moments_μB": ["Co 2.36", "Pt -0.37", "Se -0.32", "Pt 0.10", "Se 0.08", "Se 0.07"], "Bader_charges_e": ["Co +0.78"], "one_electron_levels_in_the_gap_eV": {"HSE06": ["0.84: up, filled, 65% on Se, 31% on Pt", "0.53: down, filled, 64% on Se, 26% on Pt, 10% on Co", "1.90: down, empty, 53% on Se, 35% on Pt, 12% on Co"], "r²SCAN+rVV10 with spin–orbit coupling": ["0.07: filled", "0.11: filled", "0.16: filled", "0.41: filled", "0.85: filled", "0.93: filled", "1.21: empty", "1.24: empty", "1.37: empty"]}, "charge_correction_eV": 0.72, "nearest_atoms": ["Co 0.00 0.00 1.86", "Se 2.28 0.20 2.03", "Se -0.32 -2.41 1.79", "Se -2.34 0.62 1.49", "Pt -0.46 1.69 0.11", "Pt 1.64 -1.64 0.35", "Se -0.21 -0.52 -0.97", "Pt -2.14 -1.57 0.22", "Se -0.42 3.80 1.35"], "next_states_found": [{"higher_by_eV": {"HSE06": 0.1}, "net_spin_μB": 2, "structure": "One Co lies 0.91 Å beyond the sheet's outer plane of atoms, in a hollow, with 3 Se at 2.34 and 2.54 (×2) Å and 1 Pt at 2.54 Å. Of the host's atoms, these have drawn apart: Pt–Se from 2.50 to 3.47 Å. The sheet bends by 0.2 Å across the cell."}, {"higher_by_eV": {"HSE06": 0.26}, "net_spin_μB": 4, "structure": "One Co lies 0.89 Å beyond the sheet's outer plane of atoms, with 3 Se at 2.36 and 2.53 (×2) Å and 1 Pt at 2.48 Å. Of the host's atoms, these have drawn apart: Pt–Se from 2.50 to 3.47 Å. The sheet bends by 0.2 Å across the cell."}]}], "lowest_neutral_shapes_of_the_search": [{"method": "r²SCAN+rVV10, roughly, in the small cell", "above_the_lowest_eV": 0.0, "net_spin_μB": 3, "structure": "One Co lies 0.06 Å beyond the sheet's outer plane of atoms, in a hollow, with 4 Se at 2.27, 2.33, 2.50 and 2.63 Å and 3 Pt at 2.46, 2.62 and 2.82 Å. Of the host's atoms, these have drawn apart: Pt–Se from 2.51 to 3.53 Å."}, {"method": "r²SCAN+rVV10, roughly, in the small cell", "above_the_lowest_eV": 0.05, "net_spin_μB": 1, "structure": "One Co lies 0.96 Å beyond the sheet's outer plane of atoms, in line with a site of Pt along the normal, with 3 Se at 2.30 and 2.42 (×2) Å and 1 Pt at 2.53 Å. Of the host's atoms, these have drawn apart: Pt–Se from 2.51 to 3.22 Å."}, {"method": "r²SCAN+rVV10, roughly, in the small cell", "above_the_lowest_eV": 0.18, "net_spin_μB": 3, "structure": "One Co lies 1.20 Å beyond the sheet's outer plane of atoms, in line with a site of Pt along the normal, with 3 Se at 2.39 Å and 1 Pt at 2.63 Å."}, {"method": "r²SCAN+rVV10, roughly, in the small cell", "above_the_lowest_eV": 0.31, "net_spin_μB": 3, "structure": "One Co lies 0.75 Å beyond the sheet's outer plane of atoms, in line with a site of Se on the sheet's far side along the normal, with 3 Se at 2.32 Å and 3 Pt at 2.93 Å."}], "the_same_neutral_atoms_as_another_defect": {"lower_by_eV": {"HSE06": 0.49, "r²SCAN+rVV10": 0.46}, "method": "HSE06", "net_spin_μB": 3, "structure": "One Pt lies 1.49 Å along the normal and 0.29 Å sideways from a site of Pt, with 3 Se at 2.37 (×2) and 2.40 Å and 1 Co at 2.52 Å. From it, that site's other neighbours are 3 Se at 3.59 and 3.94 (×2) Å. One Co lies 1.01 Å along the normal from a site of Pt, with 3 Se at 2.43 Å and 1 Pt at 2.52 Å."}, "run_times": ["r²SCAN+rVV10 single point in our DFT code (36 atoms): 16 s on 4 vCPUs (AMD EPYC).", "r²SCAN+rVV10 rough relaxations of the search, up to eight in turn, in our DFT code, 19 runs (37 atoms): 106 to 3,621 s each on 4 vCPUs (AMD EPYC 9755).", "relaxations with a learned potential, and not DFT (37 atoms): 3 s on one shared H100.", "relaxations with the learned potential PET-MAD, and not DFT (37 atoms): 87 s on 16 vCPUs (AMD EPYC).", "r²SCAN+rVV10 single point in our DFT code, 7 runs (75 to 76 atoms): 33 to 194 s each on 16 vCPUs (AMD EPYC, AMD EPYC 9755, Intel Xeon 6975P-C).", "r²SCAN+rVV10 relaxation in our DFT code, 24 runs (76 atoms): 191 to 878 s each on 16 vCPUs (AMD EPYC 9755, Intel Xeon 6975P-C, Intel Xeon Platinum 8124M, Intel Xeon Platinum 8375C).", "HSE06 single point in our DFT code (75 atoms): 15 s on one H200.", "HSE06 relaxation in our DFT code, 24 runs (76 atoms): 17 to 34 s each on one H100.", "r²SCAN+rVV10 search for a lower electronic state in our DFT code, 9 runs (76 atoms): 379 to 856 s each on 16 vCPUs (AMD EPYC 9755, Intel Xeon 6975P-C, Intel Xeon Platinum 8124M, Intel Xeon Platinum 8375C, Intel Xeon Platinum 8488C).", "HSE06 search for a lower electronic state in our DFT code, 8 runs (76 atoms): 34 to 67 s each on one H100.", "screened hybrid single point in our DFT code (75 atoms): 23 s on one H200.", "screened hybrid single point with a search for a lower electronic state in our DFT code, 5 runs (76 atoms): 95 to 113 s each on one H100.", "rev-vdW-DF2 single point in our DFT code (75 atoms): 21 s on 16 vCPUs (AMD EPYC).", "rev-vdW-DF2 relaxation with a search for a lower electronic state in our DFT code, 5 runs (76 atoms): 221 to 367 s each on 16 vCPUs (AMD EPYC 9755, Intel Xeon 6975P-C, Intel Xeon Platinum 8259CL, Intel Xeon Platinum 8488C).", "r²SCAN+rVV10 spin–orbit single point in our DFT code (75 atoms): 12 s on one H100.", "r²SCAN+rVV10 spin–orbit single point with a search for a lower electronic state in our DFT code, 5 runs (76 atoms): 34 to 51 s each on one H100.", "r²SCAN+rVV10 single point in our DFT code (192 atoms): 16 s on one H200.", "r²SCAN+rVV10 relaxation in our DFT code, 5 runs (193 atoms): 34 to 50 s each on one H100."]}